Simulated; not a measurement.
{"formula": "Pd5Si3", "space_group": "C2/c", "property": "relaxed structure and formation energy", "method": {"name": "r²SCAN", "program": "dft", "known_error": "On alloys and other crystals with few anions or none in our tests, it missed measured formation enthalpies by 0.05 eV per atom and volumes by 1.5% on average. Its competing phases and elements may have used any of our builds. Put on one zero, their energies agreed within 0.13 meV per atom in nine of ten, but about one magnetic run in fifty ended in another state."}, "notes": ["A learned potential took the relaxation's first steps, and DFT finished it. No distortion of lower symmetry was looked for, except any that an order of spins or orbitals brings, so the crystal may be unstable against one.", "The hull is built from a list of measured and predicted phases of these elements, in the same method. Most of those were relaxed by a learned potential and then loosely by DFT, which in a few left the potential's cell as it was.", "In our tests the cohesive energies of 22 transition metals missed by 0.4 eV per atom on average, and a compound carries its elements' errors in proportion.", "The states at the Fermi level are averaged over about 0.1 eV.", "A label such as Pd1 counts that element's sites, in the structure's order.", "The formation energy is relative to fcc Pd (ferromagnetic in r²SCAN, unlike the real metal; the moments lower that metal by about 10 meV per Pd atom) and diamond Si."], "structure": {"cell": {"a": 11.597, "b": 7.245, "c": 6.68, "beta": 124.63}, "sites": [["Pd", "4c", 0.25, 0.25, 0], ["Pd", "8f", 0.0745, 0.1648, 0.1405], ["Pd", "8f", 0.1385, 0.4349, 0.5519], ["Si", "4e", 0, 0.6702, 0.25], ["Si", "8f", 0.1853, 0.0982, 0.5767]], "relaxed_in": "r²SCAN", "before_relaxation": {"source": "a guess, made by putting other elements into another crystal's structure, and relaxing or resizing it with learned potentials", "space_group": "C2/c", "cell": {"a": 11.611, "b": 7.293, "c": 6.644, "beta": 124.4}, "sites": [["Pd", "4c", 0.25, 0.25, 0], ["Pd", "8f", 0.0699, 0.1709, 0.132], ["Pd", "8f", 0.1435, 0.4305, 0.5438], ["Si", "4e", 0, 0.6665, 0.25], ["Si", "8f", 0.1835, 0.0898, 0.5775]]}}, "values": {"formation_energy_eV_per_atom": -0.535, "energy_above_hull_meV_per_atom": 105, "cohesive_energy_eV_per_atom": 4.85, "band_gap_eV": 0.0, "states_at_fermi_level_per_eV_per_atom": 0.26, "unenhanced_sommerfeld_coefficient_mJ_per_K2_per_mol_of_atoms": 0.62, "density_g_per_cm3": 8.86, "volume_Å3_per_atom": 14.43, "magnetic_order": "none", "dimensions_of_bonding": 3, "is_polar": false, "nearest_neighbours_Å": {"Pd–Si": 2.42}, "neighbours": {"Pd1": "6 Si (2 at 2.45, 2 at 2.71 and 2 at 2.76 Å) and 6 Pd (2 at 2.74, 2 at 2.75 and 2 at 2.83 Å)", "Pd2": "5 Si (4 at 2.47 to 2.54 and 1 at 2.88 Å) and 7 Pd at 2.75 to 3.13 Å", "Pd3": "5 Si at 2.42 to 2.71 Å and 7 Pd at 2.74 to 3.13 Å", "Si1": "8 Pd at 2.42 to 2.71 Å", "Si2": "9 Pd at 2.44 to 2.88 Å"}, "shortest_distances_of_other_pairs_Å": {"Si–Si": 3.14}, "lowest_mixture_of_other_formulas": [{"formula": "Pd2Si", "space_group": "P-62m", "share_of_atoms": 0.938, "formation_energy_eV_per_atom": -0.683, "structure_is_from": "the Materials Project"}, {"formula": "Si", "share_of_atoms": 0.062}], "energy_above_that_mixture_meV_per_atom": 105}, "notes_on_the_results": {"notes": ["Another structure of this formula, one built by analogy with a form of Pd₅Pb₃, in space group C2, lies 8 meV per atom below the crystal. That structure has a formation energy of −0.543 eV per atom and 14.7 Å³ per atom, and is listed with 16 atoms in its primitive cell. On its own mesh of k-points, that structure's gap is zero in r²SCAN.", "No lower state came from starting with parallel spins.", "Its electrons could fill whole bands, but these overlap the next by at least 1.08 eV."]}, "run_times": {"relaxation_and_ground_state": ["The learned potential PET-MAD, first guess at the structure, which DFT may not use (16 atoms): 12 s on 4 vCPUs (AMD EPYC).", "r²SCAN single point, 2 runs (16 atoms): 17 s (48 k-points, spin-polarised) and 18 s (144 k-points, light settings) on 4 vCPUs (AMD EPYC).", "r²SCAN single point, 3 runs (16 atoms): from 10 s (144 k-points, spin-polarised, light settings) to 18 s (392 k-points) on 16 vCPUs (AMD EPYC), summing to 38 s.", "r²SCAN relaxation (16 atoms, 180 k-points, 6 steps): 22 s on 16 vCPUs (AMD EPYC).", "r²SCAN single point with band energies (16 atoms, 192 k-points, bands at 282 k-points): 29 s on 16 vCPUs (AMD EPYC).", "Together these used 27 vCPU-minutes."]}}